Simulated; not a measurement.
{"formula": "MgF2", "space_group": "P4_2/mnm", "property": "an insulator's quasiparticle gap, as photoemission measures it", "method": {"name": "G₀W₀, starting from the crystal as relaxed in r²SCAN", "program": "dft", "settings": {"start": "PBE"}, "as_run": ["G₀W₀ from PBE, by the DFT code, on the structure that r²SCAN relaxed in the DFT code, with the screening's full dependence on frequency and without spin–orbit coupling or phonons."], "by_quantity": ["band gap, least direct gap: G₀W₀ from PBE"], "in_general": "One step of many-body perturbation theory corrects a starting functional's band edges for screened exchange and correlation. Excitons, phonons and spin–orbit coupling, which usually lower absorption edges, are left out. Started from r²SCAN it averaged 0.1 eV above 24 simple solids' measured gaps, and started from HSE06 0.3, scattering by 0.2. From r²SCAN, shallow filled d levels left gaps too narrow, by 1.4 eV in CuCl and 0.5 in ZnO, probably partly because our basis is incomplete. The DFT code calculates the quasiparticle levels. Our own scripts extrapolate them in plane waves and k-points, interpolate the corrections onto the crystal's denser bands, and for heavy atoms may estimate spin–orbit coupling from its effect in r²SCAN.", "caveats": ["One step of GW depends on its start. From PBE it usually leaves gaps too narrow, most with shallow filled d levels, or where it more than doubles PBE's gap."]}, "notes": ["G₀W₀ from PBE, by the DFT code, on the structure that r²SCAN relaxed in the DFT code, with the screening's full dependence on frequency and without spin–orbit coupling or phonons."], "structure": {"cell": {"a": 4.622, "c": 3.047}, "sites": [["Mg", "2a", 0, 0, 0], ["F", "4f", 0.3029, 0.3029, 0]], "relaxed_in": "r²SCAN", "starting_structure": "a measured one from the Crystallography Open Database"}, "values": {"band_gap_by_G₀W₀_from_PBE_in_eV": 12.12, "least_direct_gap_by_G₀W₀_from_PBE_in_eV": 12.12, "excess_of_the_least_direct_gap_over_the_band_gap_by_G₀W₀_from_PBE_in_eV": 0}, "notes_on_the_results": {"notes": ["Band gap by G₀W₀: 12.12 eV, direct, at Γ.", "In PBE, G₀W₀'s two edge states lie 7.16 eV apart. With bare exact exchange in place of PBE's exchange and correlation they would lie 19.8 eV apart, so screening takes back 7.7 eV. The quasiparticles' weights Z are 0.82 at the top and 0.90 at the bottom.", "Convergence: 128 k-points, with the screening and the empty bands cut off at 100 eV, give an unconverged 11.29 eV. Extrapolating the mesh, from 64 and 128 points, changes that by −0.01 eV. Extrapolating the basis, by runs with harder PAW files and cutoffs of up to 400 eV on a coarser mesh, and by a remainder that is fitted to higher cutoffs in small cells, changes it by +0.84 eV. The numerical error is about ±0.11 eV, mostly from the basis."], "on_the_method": {"caveats": ["The numerical error is about ±0.11 eV, mostly from the basis."], "uncertainty_of_the_calculation": {"band gap": "0.11 eV"}}}, "run_times": {"this_calculation": ["G₀W₀@PBE quasiparticle energies with their ground state, 6 runs (6 atoms): from 4 s (12 k-points, 172 bands, 100 eV screening cutoff) to 5.0 min (12 k-points, 1,206 bands, 400 eV screening cutoff) on 4 vCPUs (AMD EPYC), summing to 9.0 min.", "r²SCAN single point with band energies (6 atoms, 128 k-points, bands at 24 k-points): 2 s on 4 vCPUs (Intel Xeon).", "Together these used 36 vCPU-minutes."]}}